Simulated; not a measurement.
{"step": "SiH2CH3* → SiHCH3* + H*", "face": "HfSi(210)", "about": "Part of a network of reactions for the thermal atomic layer deposition of HfSi on itself. The slab was cut from the crystal at rev-vdW-DF2's lattice (a = 6.878, b = 3.778, c = 5.234 Å), and is 6.0 Å thick, with its lowest 42% of atoms held and Si outermost. In rev-vdW-DF2 it had the lowest surface energy of 39 endings of 9 low-index faces that aren't polar, each in its smallest cell, at chemical potentials midway between those of the film's equilibria with its two neighbouring solids. In rev-vdW-DF2's tests of this slab with Cl, CO and an adatom, a finer k-mesh than the energies' moved an energy of adsorption by up to 0.004 eV (0.2%), a wider cell (where the site was the same) by 0.009 eV (0.5%), and more held layers by 0.07 eV (4.1%), where the percentages are of those energies' mean size.", "method": "Plane-wave PAW DFT in our DFT code. rev-vdW-DF2 made the structures and vibrations, from starts that learned potentials proposed, and r²SCAN+rVV10, optB88-vdW and RPBE are single points on those structures. optB88-vdW is close kin to rev-vdW-DF2, so their agreement shows little, and RPBE has no dispersion, so it binds large fragments too weakly. A star marks what is adsorbed. Each fragment is alone in its cell on a clean face, where a film that grows is crowded and rough. Energies are electronic, with no zero-point energy unless they say so. The slab is Hf24Si24, with its lowest 20 atoms held, in a cell of 1.07 nm² by 22.5 Å, with a dipole correction. Its k-mesh is 2×2 shifted for structures and 3×3 for energies, which are extrapolated from a Gaussian smearing of 0.2 eV. Each energy had a search for lower electronic states. rev-vdW-DF2's also tested for a magnet, and the other methods have spin only where it found one. Wavenumbers are with the slab held still, so by the reduced mass the stretch of a bond to one of its atoms is too low, by up to about half where that atom is much the lighter. Reactants and products are each at their lowest found, and apart, from runs that aren't among those timed here. Atoms count as bonded within 1.22 times the sum of their covalent radii plus 0.1 Å, and hollows of different stacking aren't told apart.", "search": "The learned potential PET-MAD began 18 scans and 40 guesses with the bonds half made, and refined the lowest, which it also tried at 24 other places. Another learned potential climbed from 32 copies of the lowest tops. DFT tried 4 of the lowest paths, and a lower one may exist. Moves between sites and conformers are taken to be faster than the step. One calculator jumped between all these structures, which is the likely cause of any warning on its trajectory's energy.", "known_errors": ["Against 15 barriers of small molecules on Ru, Rh, Ir and NiAl, derived from measurements (three are those of functionals that match molecular beams, one of them RPBE), the mean absolute error was 0.41 eV (46% of the mean size) in rev-vdW-DF2, 0.50 (55%) in r²SCAN+rVV10, 0.35 (39%) in optB88-vdW and 0.16 (18%) in RPBE. On average rev-vdW-DF2 put the 7 from the gas 0.56 eV (77%) too low, the 5 splittings on the surface 0.29 eV (31%) too low and the 3 recombinations 0.28 eV (22%) too high. In rev-vdW-DF2, 29 differences between them of over 0.2 eV (0.87 on average) were 58% off, and 86% had the right sign. So rev-vdW-DF2 missed our pass mark (0.2 eV and 25%, with differences under 50% off and 85% right in sign). RPBE met it. Trends between faces are barely tested. No measured case had a halogen, a precursor or a large ligand, or was on Mo or a silicide.", "A random 162 steps were searched again on PET-MAD alone, about three times as hard and from another seed. In rev-vdW-DF2 its top was over 0.1 eV lower (about 14% of a typical barrier) in 24, and that much higher in 11. Only 10 of the lower ones were converged saddles that lead to the products, and those were at most 0.5 eV lower.", "As a test of the program alone, VASP made r²SCAN+rVV10 single points on the same structures for 1099 steps of smaller fragments without spin. Its barriers differed from our DFT code's by a mean 0.004 eV (0.6% of their mean size), and by at most 0.03."], "outcome": "The top is a saddle that was converged on DFT's forces, with a negative curvature along its mode. DFT relaxations from its two sides gave the structures before and after it. Those could stop at 0.05 eV/Å, so either may be a shelf and no true minimum.", "top_above_the_reactants_eV": {"rev-vdW-DF2": 0.27, "r²SCAN+rVV10": 0.31, "optB88-vdW": 0.3, "RPBE": 0.3, "range": "0.04 eV, 14% of their mean size (0.04 eV without RPBE)"}, "reaction_energy_eV": {"rev-vdW-DF2": 0.12, "r²SCAN+rVV10": 0.17, "optB88-vdW": 0.13, "RPBE": 0.16, "range": "0.05 eV, 34% of their mean size (0.05 eV without RPBE)", "signs": "agree"}, "rates": {"about": "By transition-state theory, at kT/h over the highest in free energy of the top and the two sides, with no tunnelling, diffusion or count of equivalent paths. Where two fragments meet, a constant is per site, and is to be multiplied by both coverages. The adsorbate's atoms vibrate harmonically on a rigid slab, with imaginary modes and those under 50 cm⁻¹ raised to that, which understates the entropy of what is loosely bound.", "°C": [200, 300, 400], "forward": {"rev-vdW-DF2_zero_point_change_to_the_top_eV": -0.08, "rev-vdW-DF2_prefactor_over_the_top_at_300_°C_per_s": "9.0e+12", "log10_rate_constant_per_s": {"rev-vdW-DF2": [10.8, 11.2, 11.6], "r²SCAN+rVV10": [10.4, 10.9, 11.3], "optB88-vdW": [10.5, 11.0, 11.3], "RPBE": [10.6, 11.0, 11.4], "range": [0.4, 0.3, 0.3], "range_without_RPBE": [0.4, 0.3, 0.3]}}, "backward": {"rev-vdW-DF2_zero_point_change_to_the_top_eV": -0.04, "rev-vdW-DF2_prefactor_over_the_top_at_300_°C_per_s": "6.4e+12", "log10_rate_constant_per_s": {"rev-vdW-DF2": [11.5, 11.8, 12.0], "r²SCAN+rVV10": [11.7, 11.9, 12.1], "optB88-vdW": [11.3, 11.6, 11.8], "RPBE": [11.7, 11.9, 12.1], "range": [0.4, 0.3, 0.3], "range_without_RPBE": [0.4, 0.3, 0.3]}}}, "in_rev-vdW-DF2": {"apart": {"SiH2CH3*": "Si to 2 Hf and 1 Si; H to 1 Hf (×2)", "SiHCH3*": "Si to 2 Hf and 1 Si; H to 1 Hf", "H*": "H to 2 Hf"}, "along_the_path": {"before": {"eV_against_the_top_on_the_structures_mesh": -0.27, "parting_Si5–H6_Å": 1.59, "bonded": "Si to 2 Hf and 1 Si; H to 1 Hf (×2)"}, "top": {"eV_against_the_top_on_the_structures_mesh": 0.0, "parting_Si5–H6_Å": 2.0, "bonded": "Si to 2 Hf and 1 Si; H to 1 Hf (×2)"}, "after": {"eV_against_the_top_on_the_structures_mesh": -0.15, "parting_Si5–H6_Å": 2.62, "bonded": "Si to 2 Hf and 1 Si; H to 2 Hf; H to 1 Hf"}}, "at_the_top": {"bonds_to_the_slab_Å": {"Si5–Si(s)": [2.38], "Si5–Hf(s)": [2.63, 2.79], "H6–Hf(s)": [1.95], "H7–Hf(s)": [2.05]}, "own_bonds_Å": {"C1–H2": 1.1, "C1–H3": 1.1, "C1–H4": 1.1, "C1–Si5": 1.88, "Si5–H7": 1.63}, "bader_charge_e": -0.65, "bader_charges_e": {"C1": -0.7, "H2": 0.03, "H3": 0.03, "H4": 0.03, "Si5": 1.07, "H6": -0.44, "H7": -0.66}, "work_function_eV": {"clean": 4.4, "with_it": 4.04}, "d_band_centre_of_the_bonded_atoms_when_clean_eV": 1.42, "largest_move_of_a_slab_atom_Å": 0.23, "wavenumbers_cm-1": "556i 91 106 137 191 231 272 533 563 697 747 762 1225 1253 1397 1400 1418 1463 2946 3022 3039", "structure_Å": "C1 0.00 0.00 3.25; H2 0.38 -0.91 3.72; H3 -0.90 0.33 3.78; H4 0.76 0.79 3.33; Si5 -0.41 -0.30 1.44; H6 0.25 1.48 0.81; H7 -1.29 -1.66 1.62; Hf(s) -0.69 1.01 -0.83; Hf(s) -1.32 -2.25 -0.35; Si(s) 1.25 -1.28 0.03"}}, "run_times": ["a search for a fragment's poses with the learned potential PET-MAD (55 atoms): 121 s on 16 vCPUs (Intel Xeon).", "a search for a step's saddles with the learned potential PET-MAD (55 atoms): 685 s on 16 vCPUs (Intel Xeon).", "rev-vdW-DF2 search for a saddle and its ends in our DFT code, with the learned potential PET-MAD choosing the steps, 2 runs (55 atoms): 221 to 486 s each on 16 vCPUs (AMD EPYC, Intel Xeon).", "rev-vdW-DF2 relaxation of a slab in our DFT code (48 atoms): 69 s on 16 vCPUs (Intel Xeon).", "rev-vdW-DF2 single point on a slab in our DFT code, with a search for lower electronic states, 3 runs (48 to 55 atoms): 25 to 248 s each on 16 vCPUs (AMD EPYC, Intel Xeon).", "r²SCAN+rVV10 single point on a slab in our DFT code, with a search for lower electronic states, 2 runs (48 to 55 atoms): 90 to 237 s each on 16 vCPUs (AMD EPYC, Intel Xeon).", "optB88-vdW single point on a slab in our DFT code, with a search for lower electronic states, 2 runs (48 to 55 atoms): 50 to 53 s each on 16 vCPUs (AMD EPYC).", "RPBE single point on a slab in our DFT code, with a search for lower electronic states, 2 runs (48 to 55 atoms): 24 to 95 s each on 16 vCPUs (AMD EPYC, Intel Xeon).", "searches for saddles and their ends with a learned potential, and not DFT (55 atoms): 19 s on one shared H100.", "rev-vdW-DF2 force constants of an adsorbate by finite differences in our DFT code, 2 runs (55 atoms): 811 to 1,047 s each on 16 vCPUs (Intel Xeon)."]}